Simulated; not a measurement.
{"formula": "YAgTe2", "space_group": "Amm2", "property": "optical response and colour of a metal", "method": {"name": "r²SCAN+rVV10", "program": "dft", "known_error": "In our tests on 21 metals, its reflectance near 633 nm missed the measured one by 4 percentage points in the median, but by 19 to 28 in copper, TiN and AuAl₂, and in an earlier test by 38 in VN."}, "notes": ["The spectrum is that of independent particles, without local fields or spin–orbit coupling. The free electrons' damping isn't calculated, but taken as 0.1 eV. The transitions between bands are smeared by 0.1 eV, and their lifetimes, which would smooth peaks and dips, are left out.", "A reflectance is a flat surface's at normal incidence, and the colour is that of its mirror reflection in daylight. They and ε are means over polarisations. The film is free-standing and has that mean ε, and the sunlight is AM1.5G. The sphere is far smaller than the wavelength, and a value for a range is a mean over photon energy. The dip is the lowest clear local minimum from 390 to 750 nm, and its place is only rough.", "r²SCAN+rVV10 puts the filled d bands of Ag too high, so any transitions from them begin too low, in a true metal by some tenths of an eV.", "The lowest plasmon is taken as the first energy at which ε₁ rises through zero with an ε₂ under 2, or under 5 if that zero is sharp. The strongest peak of energy loss can lie far higher."], "values": {"unscreened_plasma_energy_of_free_electrons_eV": 2.72, "least_unscreened_plasma_energy_over_polarisations_eV": 0.43, "polarisation_of_plasmon_and_onset": "along a", "lowest_plasmon_eV": 0.92, "interband_onset_eV": 1.12, "width_of_clear_window_above_plasmon_eV": 0.2, "reflectance_percent": {"450 nm": 33, "550 nm": 36, "633 nm": 36, "650 nm": 36}, "permittivity_at_633_nm": {"ε1": 9.1, "ε2": 7.7}, "dip_in_reflectance": {"wavelength_nm": 430, "reflectance_percent": 30}, "interband_ε2": {"0.5 eV": 0.0, "0.75 eV": 0.1, "1 eV": 1.8, "1.25 eV": 6.0, "1.5 eV": 6.4, "2 eV": 7.4, "3 eV": 6.7, "5 eV": 11}, "colour_CIELAB": {"L*": 66, "a*": -5, "b*": 4, "C*": 6}, "sunlight_absorbed_by_an_opaque_piece_percent": 64, "daylight_through_a_10_nm_film_percent": 42, "width_of_hyperbolic_range_eV": 0.56, "absorption_of_a_small_sphere_in_water_um2_per_um3": {"400 to 700 nm": 11, "700 to 1350 nm": 3.7}, "mean_interband_ε2_from_800_to_2500_nm": 3.0}, "structure": {"cell": {"a": 4.174, "b": 4.015, "c": 13.348}, "sites": [["Ag", "2a", 0, 0, 0], ["Y", "2b", 0.5, 0, 0.2004], ["Te", "2a", 0, 0, 0.7858], ["Te", "2b", 0.5, 0, 0.5255]], "relaxed_in": "r²SCAN+rVV10", "starting_structure": "a calculated one from the Alexandria database"}, "ground_state": {"method": "r²SCAN+rVV10", "program": "dft", "energy_above_hull_meV_per_atom": 72, "magnetic_order": "none"}, "notes_on_the_results": {"notes": ["The free electrons' plasma energy is 2.72 eV (3.3 along a, 3.3 along b and 0.4 along c). The plasmon is given for light polarised along a, where the crystal conducts best. With the transitions between bands, the lowest plasmon lies at 0.92 eV, where that polarisation's ε₁ rises through zero and ε₂, with the free electrons' part, is 1.8. By axis, the lowest plasmons are: 0.92 eV along a, 0.76 eV along b and none under 8 eV (a zero at 5.15 eV is too damped) along c.", "Up to 8 eV, the mean ε₂ of the transitions between bands has local peaks of 11 at 2.4 eV and 12 at 4.6 eV. For light polarised along a, the ε₂ of the transitions between bands first reaches 1 at 1.12 eV. It stays under 1 from the plasmon up to 1.12 eV, which is a clear window of 0.20 eV.", "At 633 nm, depending on the polarisation, it reflects 33% along a, 39% along b and 35% along c, a contrast of 5 points by the unrounded values.", "Between 0.5 and 5 eV, a small sphere of it in water absorbs with its most prominent peak at 0.83 eV, where its cross-section for each volume is 15 μm² per μm³ and ε is −3.4 + 2.2i for the polarisation that absorbs most. By 5 eV that cross-section has risen further, to 46. The sphere's plasmon needs ε₁ near −3.5 and a small ε₂.", "From 0.3 eV, the lowest energy that is looked at, to 0.86 eV the crystal is hyperbolic: ε₁ is negative for one polarisation and positive for another, and in both larger in size than ε₂. The loss matters least at 0.55 eV, where ε is −24 + 6.4i along a, −19 + 6.4i along b and 10 + 0.11i along c. Its upper end is set by the negative ε₁, and just beyond it ε is −1.9 + 2.0i along a.", "The remaining notes are on the crystal's structure and ground state.", "Another structure of this formula, one from the Materials Project in space group P-42_1m, lies 70 meV per atom below the crystal."]}, "run_times": {"this_property": ["r²SCAN+rVV10 single point with independent-particle optics (4 atoms, 576 k-points, 69 bands, k·p interpolation between the k-points): 73 s on 4 vCPUs (Intel Xeon)."]}}